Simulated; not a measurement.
{"formula": "Co(C4H6N8)(N3)2", "space_group": "P-1", "property": "band gap", "method": {"name": "HSE06, without phonons or spin–orbit coupling", "program": "dft", "known_error": "In our tests on 44 magnetic insulators of 3d metals, HSE06 missed the measured gap, mostly an edge of absorption, by 0.7 eV on average, and was usually too wide."}, "notes": ["Whether the gap is direct is judged in the zone of the magnetic cell, which is twice as large as the crystal's primitive cell and folds its bands.", "HSE06 can open a false gap in a magnetic chalcogenide, pnictide or intermetallic compound of V, Cr, Fe, Co or Ni that is really a metal, or make a real gap far too wide: in one of our tests three times the measured one.", "Excitations within a partly filled d shell can absorb light far below this gap.", "The remaining notes are on the crystal's structure and ground state.", "r²SCAN makes azides too stable beside N₂. So an azide can seem stable though the real one would release energy by giving off N₂.", "r²SCAN+rVV10 can choose the wrong magnetic order, or give one to a crystal that really has none."], "values": {"band_gap_eV": 3.5, "gap_type": "indirect", "least_direct_gap_eV": 3.53}, "structure": {"cell": {"a": 5.238, "b": 5.933, "c": 8.521, "alpha": 70.73, "beta": 89.6, "gamma": 83.48}, "sites": [["Co", "1a", 0, 0, 0], ["C", "2i", 0.069, 0.3762, 0.5089], ["C", "2i", 0.0856, 0.2375, 0.2589], ["N", "2i", 0.0323, 0.7094, 0.6165], ["N", "2i", 0.0853, 0.8356, 0.8206], ["N", "2i", 0.2704, 0.2469, 0.8979], ["N", "2i", 0.2805, 0.7467, 0.6204], ["N", "2i", 0.292, 0.7667, 0.1642], ["N", "2i", 0.3096, 0.8221, 0.7439], ["N", "2i", 0.4892, 0.2354, 0.8692], ["H", "2i", 0.0376, 0.2512, 0.6314], ["H", "2i", 0.2742, 0.3823, 0.4891], ["H", "2i", 0.2866, 0.2457, 0.2315]], "relaxed_in": "r²SCAN+rVV10", "starting_structure": "a measured one from the Crystallography Open Database"}, "ground_state": {"method": "r²SCAN+rVV10", "program": "dft", "energy_above_hull_meV_per_atom": 369, "band_gap_eV": 1.29, "magnetic_order": "antiferromagnetic"}, "notes_on_the_results": {"notes": ["The remaining notes are on the crystal's structure and ground state.", "Its volume ends 6% smaller than in the measured structure from which it began. The calculation leaves out thermal and zero-point expansion."]}, "run_times": {"this_property": ["HSE06 single point with band energies (50 atoms, 18 k-points, bands at 7 k-points, spin-polarised): 2.2 min on 16 vCPUs (AMD EPYC)."]}}